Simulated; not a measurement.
{"formula": "Hf2RhAl3", "space_group": "R-3m", "property": "surface energy and work function", "of": {"face": "(0 1 -1 2)", "terminations": ["2 Al, with Hf at 0.90 Å beneath it as cut", "Hf, with RhAl at 0.94 Å beneath it as cut"]}, "method": {"name": "r²SCAN on a slab", "program": "dft", "known_error": "In our r²SCAN tests, work functions were 0.2 eV too low on average and up to 0.7 (37 faces of 16 crystals), and five elements' mean surface energies within 21% of measurement; compounds' are untested."}, "notes": ["The surface stress is rough: in our test on one face of a metal, it went from 0.8 to 1.9 N/m with the mesh and the thickness.", "The slab's two sides differ, so its energy and stress are their means, and any pair of numbers is in the order of the terminations.", "The slab is bare and stoichiometric. A learned potential (PET-OMat) chose its cut and starting positions, from which r²SCAN relaxed it, with its middle held. A reconstruction may have been missed, and no other thickness was tried.", "The values leave out spin–orbit coupling."], "structure": {"cell": {"a": 5.251, "c": 12.546}, "sites": [["Hf", "6c", 0, 0, 0.3724], ["Rh", "3a", 0, 0, 0], ["Al", "9d", 0.5, 0, 0.5]], "relaxed_in": "r²SCAN", "starting_structure": "a calculated one, made by putting other elements into a structure from the Materials Project or the Crystallography Open Database and relaxing it with the learned potential PET-OMat", "slab": {"atoms": 24, "thickness_A": 14.7, "surface_cell": {"a": 5.17, "b": 5.25, "gamma": 90.0}}}, "values": {"mean_surface_energy_J_per_m2": 2.2, "work_function_eV": [4.42, 3.47], "mean_tensile_surface_stress_averaged_over_directions_N_per_m": 2.1, "outer_atoms_move_out_from_slab_middle_A": [{"Al": -0.07}, {"Hf": -0.28}]}, "ground_state": {"method": "r²SCAN", "program": "dft", "energy_above_hull_meV_per_atom": 0, "magnetic_order": "none"}, "notes_on_the_results": {"notes": ["The cut breaks 29.5 Hf–Al (2.99 to 3.08 Å), 7.4 Al–Al (2.63 Å), 7.4 Hf–Hf (3.19 Å), 7.4 Hf–Rh (3.07 Å) and 7.4 Rh–Al (2.58 Å) bonds per nm², for the two new faces together.", "Another cut of this face gives 2.1 J/m², as the mean of its two sides.", "Another cut of this face gives 2.19 J/m²."]}, "run_times": {"this_property": ["The learned potential PET-OMat, first guess at the structure, which DFT may not use (6 atoms): 7 s on 4 vCPUs (Intel Xeon).", "The learned potential PET-OMat, screening and relaxations of candidate slabs, 4 runs (at most 112 atoms): from 30 s (1 face) to 3.5 min (12 faces) on 16 vCPUs, summing to 5.3 min.", "r²SCAN relaxation in a fixed cell, 5 runs (cell with vacuum): from 51 s (24 atoms, 49 k-points, 5 steps) to 3.3 min (48 atoms, 25 k-points, 6 steps) on 16 vCPUs (Intel Xeon), summing to 7.7 min.", "r²SCAN single point, 7 runs: from 32 s (24 atoms, 121 k-points, cell with vacuum) to 3.1 min (48 atoms, 64 k-points, cell with vacuum) on 16 vCPUs, summing to 9.2 min.", "r²SCAN single point, 3 runs (6 atoms): from 58 s (1,936 k-points) to 1.9 min (2,178 k-points) on 4 vCPUs (Intel Xeon), summing to 3.9 min.", "Together these used 6.2 vCPU-hours.", "These runs were for 5 cuts of its faces together."]}}